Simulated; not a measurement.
{"formula": "CaIn5Ga", "space_group": "P4/mmm", "property": "orbital make-up of the electronic states", "method": {"name": "r²SCAN, with Löwdin's projections of the states", "program": "our DFT code", "known_error": "In our tests on 61 crystals, our DFT code and VASP agreed within 0.05 eV on a centre and 1 point on a share nine times in ten, but another choice of orbitals often changes a share by 10 to 60% of itself, and typically moves a centre by 0.1 eV, or by 0.3 for an early metal's d and 0.7 for a metal's p."}, "notes": ["Our DFT code projects the states on free atoms' orbitals, made orthogonal by Löwdin's method, and our own script averages over energy, so counts and shares are approximate.", "A shell's centre is the mean energy of the middle 80% of its filled states, over all its element's atoms, and its marks are the means around their 10% and 90% points. Its count includes its share of the bonds, so a formally empty shell has one too.", "Energies are from the Fermi level, and states are counted down to −17 eV. A shell may have gaps between its marks, so its centre is a mean and needn't be a level. Weight in a distant band can pull a mark far out, and the centre too.", "Densities of states are of both spins, and are converged to about 5%, except beside narrow peaks and in dips. Those at the Fermi level are averaged over about 0.1 eV, so beside a steep edge they take in its tail.", "The rest of the states lies in shells that aren't named, such as most elements' outer s, or in no orbital, as between the atoms. Most metals' empty p shells aren't projected on, so their neighbours' counts and shares take in part of that weight.", "The empty d shell of Ca is projected on for the shares, and not for the counts.", "The d shell of Ca is wide enough to take in part of the neighbours' states, so its weight at the Fermi level can be too high.", "These states are calculated without spin–orbit coupling, which would split In 5p."], "structure": {"cell": {"a": 4.874, "c": 7.602}, "sites": [["Ca", "1a", 0, 0, 0], ["In", "1c", 0.5, 0.5, 0], ["In", "4i", 0, 0.5, 0.2918], ["Ga", "1b", 0, 0, 0.5]], "relaxed_in": "r²SCAN", "starting_structure": "a calculated one from the Alexandria database"}, "values": {"filled_shells": {"In 5s": {"electrons_per_atom": 1.3, "centre_eV": -4.99, "lower_mark_eV": -8.5, "upper_mark_eV": -1.2}, "In 5p": {"electrons_per_atom": 1.9, "centre_eV": -3.18, "lower_mark_eV": -7.7, "upper_mark_eV": -0.6}, "Ga 4s": {"electrons_per_atom": 1.1, "centre_eV": -6.47, "lower_mark_eV": -9.6, "upper_mark_eV": -1.7}, "Ga 4p": {"electrons_per_atom": 2.2, "centre_eV": -4.14, "lower_mark_eV": -7.6, "upper_mark_eV": -1.1}}, "states_at_the_fermi_level_per_eV_per_atom": null, "mean_states_per_eV_per_atom_in_ranges_from_the_fermi_level": {"−1.5 to 0 eV": 0.41, "−0.3 to 0 eV": 0.33, "0 to 0.3 eV": 0.41, "0 to 1.5 eV": 0.46}, "shares_at_the_fermi_level_percent": {"In 5p": 59, "In 5s": 20, "Ca 3d": 10, "Ga 4p": 5, "Ga 4s": 2, "the rest": 3}, "states_at_the_fermi_level_per_eV_per_atom_of_its_element": null}, "ground_state": {"method": "r²SCAN", "program": "our DFT code", "energy_above_hull_meV_per_atom": 70, "magnetic_order": "none"}, "notes_on_the_results": {"notes": ["No value is given for the states at the Fermi level, since the k-mesh may be too coarse for them.", "Within 1.5 eV of the Fermi level the density of states, per eV and atom and averaged over about 0.1 eV, is lowest (0.32) at −0.15 eV."]}, "run_times": {"this_property": ["Our DFT code, r²SCAN single point with density of states, 2 runs (7 atoms, 245 k-points, 1,764-point k-mesh for the density of states): 31 to 37 s each on 4 vCPUs (AMD EPYC).", "Of these, the runs added for the analysis of the shells (methods run: r²SCAN) used 2.1 vCPU-minutes.", "Of these, the runs added for the analysis of the Fermi level (methods run: r²SCAN) used 2.5 vCPU-minutes.", "A calculation may also rest on runs that weren't added for it."]}}